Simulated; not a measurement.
{"formula": "Li(NH3)2Cl", "space_group": "C2/c", "property": "band gap", "method": {"name": "HSE06, without phonons or spin–orbit coupling, but for the values that name the coupling", "program": "dft"}, "notes": ["HSE06's band edges were sought on its k-mesh, at points where the ground state's bands lie at or near their edges, and where its own levels pointed to a narrower gap. So a place that symmetry doesn't fix is usually taken from those bands, and is only rough.", "Coordinates of k are in the reciprocal axes of the conventional cell."], "caution": "The crystal's structure or ground state is in some doubt; see the notes after the results.", "structure": {"cell": {"a": 7.131, "b": 11.547, "c": 5.406, "beta": 111.38}, "sites": [["Li", "4e", 0, 0.0901, 0.25], ["N", "8f", 0.1993, 0.3664, 0.5973], ["H", "8f", 0.1602, 0.361, 0.3974], ["H", "8f", 0.1353, 0.2982, 0.6571], ["H", "8f", 0.139, 0.4402, 0.6383], ["Cl", "4e", 0, 0.8844, 0.25]], "relaxed_in": "r²SCAN+rVV10", "starting_structure": "a calculated one from the Alexandria database"}, "values": {"band_gap_eV": 5.33, "gap_type": "indirect", "valence_top_at": "near k = (0.38, 0, 0.36)", "conduction_bottom_at": "Γ", "least_direct_gap_eV": 5.46, "least_direct_gap_at": "Γ", "band_gap_with_spin_orbit_eV": 5.33}, "ground_state": {"method": "r²SCAN+rVV10", "program": "dft", "energy_above_hull_meV_per_atom": 21, "band_gap_eV": 4.39, "magnetic_order": "none"}, "notes_on_the_results": {"notes": ["Spin–orbit coupling doesn't change the gap in r²SCAN on this structure, and so is taken not to change HSE06's.", "The remaining notes are on the crystal's structure and ground state.", "The crystal's relaxation moved far from the starting structure."], "on_the_method": {"known_error": "In our tests on ten ionic halides to which it gave 4 to 6 eV, HSE06 was 1.1 to 2.6 eV narrower than the measured band gap."}}, "run_times": {"this_property": ["HSE06 single point with band energies (20 atoms, 24 k-points, bands at 4 k-points): 9 s on 16 vCPUs (Intel Xeon).", "r²SCAN single point (20 atoms, 48 k-points): 8 s on 4 vCPUs (Intel Xeon).", "r²SCAN single point (20 atoms, 192 k-points): 6 s on 16 vCPUs (Intel Xeon).", "r²SCAN single point with band energies (20 atoms, 48 k-points, bands at 98 k-points): 6 s on 16 vCPUs (Intel Xeon).", "r²SCAN single point with band energies (20 atoms, 48 k-points, bands at 38 k-points): 16 s on 4 vCPUs (Intel Xeon).", "r²SCAN+SOC single point with band energies (20 atoms, 48 k-points, with a search for the band edges over many further k-points): 8 s on 16 vCPUs (Intel Xeon).", "Together these used 9.3 vCPU-minutes.", "Of these, the runs added for a study of the band edges with spin–orbit coupling (methods run: r²SCAN, r²SCAN+SOC) used 6.9 vCPU-minutes.", "A calculation may also rest on runs that weren't added for it."]}}